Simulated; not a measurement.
{"formula": "Ag6TaNbS8", "space_group": "P-4m2", "property": "electronic permittivity and Born charges", "method": {"name": "HSE06 perturbation theory, with the ions held, on the structure from r²SCAN+rVV10", "program": "dft", "known_error": "In our tests of HSE06 on 19 crystals without moments, the electronic permittivity was typically 2% from the measured one, and at worst 35% too low."}, "notes": ["The indices and the reflectance, at normal incidence, hold well below the gap and above the vibrations, and the polarisability is by Clausius and Mossotti's relation.", "Tensors have x along a and y in the plane of a and b, and a Born tensor is that of the atom at its site's listed position, with a row for each direction of the field. An element's sites are numbered in the structure's order.", "The structure's stability wasn't tested in HSE06.", "The values leave out spin–orbit coupling.", "The remaining notes are on the crystal's structure and ground state.", "r²SCAN+rVV10 puts Cu's and Ag's filled d levels too high, so such a compound's gap is typically 0.6 to 1.1 eV too narrow, and can close."], "structure": {"cell": {"a": 8.489, "c": 6}, "sites": [["Ag", "1a", 0, 0, 0], ["Ag", "1b", 0.5, 0.5, 0], ["Ag", "4i", 0.2488, 0.2488, 0.5], ["Ta", "1c", 0.5, 0.5, 0.5], ["Nb", "1d", 0, 0, 0.5], ["S", "4j", 0.2253, 0, 0.2743], ["S", "4k", 0.2756, 0.5, 0.2762]], "relaxed_in": "r²SCAN+rVV10", "starting_structure": "a guess, made by putting other elements into another crystal's structure, and relaxing or resizing it with learned potentials"}, "values": {"electronic_permittivity": 4.39, "refractive_index": 2.1, "principal_refractive_indices": [2.096, 2.096, 2.096], "birefringence": 0.0, "reflectance_below_the_gap": 0.125, "electronic_polarisability_Å3_per_formula_unit": 54.8, "electronic_permittivity_tensor": [[4.39, 0, 0], [0, 4.39, 0], [0, 0, 4.39]], "born_charges_e": [{"site": "Ag1", "mean": 0.42, "tensor": [[0.45, 0, 0], [0, 0.45, 0], [0, 0, 0.36]]}, {"site": "Ag2", "mean": 0.46, "tensor": [[0.48, 0, 0], [0, 0.48, 0], [0, 0, 0.43]]}, {"site": "Ag3", "mean": 0.45, "tensor": [[0.43, -0.03, 0.02], [-0.03, 0.43, -0.02], [0.01, -0.01, 0.47]]}, {"site": "Ta", "mean": 2.39, "tensor": [[2.39, 0, 0], [0, 2.39, 0], [0, 0, 2.38]]}, {"site": "Nb", "mean": 2.37, "tensor": [[2.37, 0, 0], [0, 2.37, 0], [0, 0, 2.38]]}, {"site": "S1", "mean": -0.91, "tensor": [[-1.34, 0, 0.62], [0, -0.46, 0], [0.63, 0, -0.92]]}, {"site": "S2", "mean": -0.95, "tensor": [[-1.37, 0, -0.59], [0, -0.54, 0], [-0.58, 0, -0.94]]}]}, "ground_state": {"method": "r²SCAN+rVV10", "program": "dft", "energy_above_hull_meV_per_atom": 37, "magnetic_order": "none"}, "run_times": {"this_property": ["HSE06 single point (16 atoms, 3×3×3 k-mesh): 32 s on 16 vCPUs (AMD EPYC).", "HSE06 DFPT permittivity and Born charges with their ground state (16 atoms, 3×3×3 k-mesh, further k-points of its own for the field's response): 98 s on 32 vCPUs (AMD EPYC).", "Together these used 61 vCPU-minutes."]}}